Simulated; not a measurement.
{"formula": "C8H11FeO5", "space_group": "P2_1/m", "property": "band gap", "method": {"name": "HSE06, without phonons or spin–orbit coupling", "program": "dft", "known_error": "In our tests on 44 magnetic insulators of 3d metals, HSE06 missed the measured gap, mostly an edge of absorption, by 0.7 eV on average, and was usually too wide."}, "notes": ["Excitations within a partly filled d shell can absorb light far below this gap.", "Coordinates of k are in the reciprocal axes of the conventional cell.", "The remaining notes are on the crystal's structure and ground state.", "r²SCAN+rVV10 can choose the wrong magnetic order, or give one to a crystal that really has none."], "structure": {"cell": {"a": 7.713, "b": 6.885, "c": 8.499, "beta": 107.2}, "sites": [["Fe", "2a", 0, 0, 0], ["H", "2e", 0.1698, 0.25, 0.1923], ["H", "2e", 0.4381, 0.25, 0.0583], ["H", "2e", 0.5813, 0.25, 0.5515], ["H", "4f", 0.1499, 0.5622, 0.6033], ["H", "4f", 0.2853, 0.0625, 0.503], ["H", "4f", 0.4283, 0.0619, 0.8083], ["H", "4f", 0.4345, 0.0585, 0.2928], ["C", "2e", 0.5629, 0.25, 0.1626], ["C", "2e", 0.713, 0.25, 0.5246], ["C", "2e", 0.7165, 0.25, 0.0845], ["C", "2e", 0.8484, 0.25, 0.6953], ["C", "4f", 0.28, 0.5672, 0.5755], ["C", "4f", 0.436, 0.5665, 0.7355], ["O", "2e", 0.1169, 0.25, 0.0742], ["O", "4f", 0.1024, 0.5877, 0.2371], ["O", "4f", 0.227, 0.5873, 0.9485]], "relaxed_in": "r²SCAN+rVV10", "starting_structure": "a measured one from the Crystallography Open Database"}, "values": {"band_gap_eV": 3.64, "gap_type": "indirect, but nearly direct", "valence_top_at": "zone-boundary point k = (0, 0.5, 0)", "conduction_bottom_at": "zone-boundary point k = (0, 0, 0.5)", "least_direct_gap_eV": 3.65, "least_direct_gap_at": "zone-boundary point k = (0, 0.5, 0)"}, "ground_state": {"method": "r²SCAN+rVV10", "program": "dft", "energy_above_hull_meV_per_atom": 104, "band_gap_eV": 1.69, "magnetic_order": "antiferromagnetic"}, "run_times": {"this_property": ["HSE06 single point with band energies (50 atoms, 3×3×3 k-mesh, bands at 7 k-points, spin-polarised): 97 s on 16 vCPUs (AMD EPYC)."]}}